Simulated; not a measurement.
{"formula": "Sr2Pb2SmCu3O8", "space_group": "P4/mmm", "property": "orbital make-up of the electronic states", "method": {"name": "r²SCAN+U (U = 3 eV on Cu), with Löwdin's projections of the states", "program": "our DFT code", "known_error": "In our tests on eleven compounds of Cr to Ni, VASP's U, which acts on other orbitals than our DFT code's, gave the d states 1 to 9 points more of the valence edge, in one made the lowest empty state another band's, and moved the d states' centre up by up to 0.4 eV and the anion's p down by up to 0.6 in the five where those were compared, while another choice of orbitals often changes a share by 10 to 60% of itself."}, "notes": ["Our DFT code projects the states on free atoms' orbitals, made orthogonal by Löwdin's method, and our own script averages over energy, so counts and shares are approximate.", "A shell's centre is the mean energy of the middle 80% of its filled states, over all its element's atoms, and its marks are the means around their 10% and 90% points. Its count includes its share of the bonds, so a formally empty shell has one too.", "What a shell has below the lowest energy that is counted, as in the 2s bands of N, O and F, is left out, so its count can be short.", "Energies are from the valence-band top, and states are counted down to −12 eV, or −17 for Pb 6s. A shell may have gaps between its marks, so its centre is a mean and needn't be a level. Weight in a distant band can pull a mark far out, and the centre too.", "The U lowers the filled states of the shell that it acts on and raises the empty ones, so these figures depend on its size.", "The shares of the highest filled and the lowest empty state are means over any states that are degenerate with them. Those within 0.3 eV can differ, since a flatter band nearby can outweigh that state.", "The rest of the states lies in shells that aren't named, such as most elements' outer s, or in no orbital, as between the atoms. Most metals' empty p shells aren't projected on, so their neighbours' counts and shares take in part of that weight.", "The empty d shell of Sr is projected on for the shares, and not for the counts.", "The d shells of Sr and Sm are wide enough to take in part of the neighbours' states, so their weight in the filled states can be too high.", "These states are calculated without spin–orbit coupling, which would split Pb 6p.", "The remaining notes are on the crystal's structure and ground state.", "Sm is calculated as trivalent, with its 4f electrons held in the core, so their moment and levels are left out. Its PAW file is pslibrary's, regenerated with an added f projector that was set by agreement with VASP.", "Sm's empty 4f level may really lie below the conduction band, and narrow the gap.", "VASP's runs for spin–orbit coupling didn't start from the ground state's filling of the orbitals, and with a U they may have ended in others.", "In our tests on ten oxides and oxychlorides of divalent Cu, the gap in r²SCAN with a U missed measured ones by 0.4 eV on average, and was from 1.0 too narrow to 0.4 too wide.", "The ground state's values with spin–orbit coupling are our DFT code's without it, plus the changes that VASP finds in r²SCAN+U, since our DFT code can't add it with our PAW files that hold 4f electrons in the core.", "r²SCAN+U can choose the wrong magnetic order, or give one to a crystal that really has none.", "Where Cu is beyond divalent, the gap and the moments can be false: r²SCAN with a U gave both to LaCuO₃, whose films are paramagnetic metals (Wang et al., arXiv:2504.07369, 2025)."], "caution": "The crystal's structure or ground state is in some doubt; see the notes after the results.", "structure": {"cell": {"a": 3.828, "c": 15.866}, "sites": [["Sr", "2g", 0, 0, 0.2211], ["Pb", "2h", 0.5, 0.5, 0.3868], ["Sm", "1a", 0, 0, 0], ["Cu", "1b", 0, 0, 0.5], ["Cu", "2h", 0.5, 0.5, 0.1079], ["O", "2g", 0, 0, 0.3828], ["O", "2h", 0.5, 0.5, 0.2516], ["O", "4i", 0, 0.5, 0.0951]], "relaxed_in": "r²SCAN+U (U = 3 eV on Cu)", "starting_structure": "a calculated one from the Materials Project"}, "values": {"filled_shells": {"Pb 6s": {"electrons_per_atom": 1.8, "centre_eV": -6.65, "lower_mark_eV": -8.2, "upper_mark_eV": -1.1}, "Pb 6p": {"electrons_per_atom": 1.2, "centre_eV": -3.22, "lower_mark_eV": -5.6, "upper_mark_eV": -1.0}, "Sm 5d": {"electrons_per_atom": 1.3, "centre_eV": -3.67, "lower_mark_eV": -5.9, "upper_mark_eV": -1.8}, "Cu 3d": {"electrons_per_atom": 9.3, "centre_eV": -3.57, "lower_mark_eV": -5.6, "upper_mark_eV": -1.4}, "O 2p": {"electrons_per_atom": 5.1, "centre_eV": -2.83, "lower_mark_eV": -5.5, "upper_mark_eV": -1.1}}, "shares_within_0.3_eV_of_the_valence_band_top_percent": {"O 2p": 63, "Pb 6s": 19, "Cu 3d": 8, "Pb 6p": 7, "Sr 4d": 1, "the rest": 2}, "shares_within_0.3_eV_of_the_conduction_band_bottom_percent": {"Cu 3d": 66, "O 2p": 18, "Sm 5d": 1, "Pb 6p": 1, "the rest": 14}, "shares_of_the_highest_filled_state_percent": {"O 2p": 64, "Pb 6s": 23, "Cu 3d": 6, "Pb 6p": 5, "Sr 4d": 1, "the rest": 1}, "shares_of_the_lowest_empty_state_percent": {"Cu 3d": 69, "O 2p": 13, "Pb 6p": 1, "Sm 5d": 1, "the rest": 16}}, "ground_state": {"method": "r²SCAN+U", "program": "our DFT code", "energy_above_hull_meV_per_atom": 10, "magnetic_order_without_4f_moments": "antiferromagnetic"}, "notes_on_the_results": {"notes": ["The remaining notes are on the crystal's structure and ground state.", "The electrons with a U may settle in several states, and this is the lowest that a search found in this cell."]}, "run_times": {"this_property": ["Our DFT code, r²SCAN+U single point with density of states, 2 runs (32 atoms, 108 k-points, 400-point k-mesh for the density of states, spin-polarised): 86 s to 1.7 min each on 16 vCPUs (AMD EPYC).", "Of these, the runs added for the analysis of the shells (methods run: r²SCAN+U) used 27 vCPU-minutes.", "Of these, the runs added for the analysis of the band edges (methods run: r²SCAN+U) used 23 vCPU-minutes.", "A calculation may also rest on runs that weren't added for it."]}}